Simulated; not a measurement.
{"formula": "SrAgGa", "space_group": "C2/m", "property": "plasma frequency and Fermi velocity", "method": {"name": "r²SCAN", "program": "The DFT code and BoltzTraP2 26.3.1", "known_error": "In our tests on 28 metals, its plasma frequencies missed the measured ones by 13% in the median and were mostly too high, most of all in the magnets Fe and FeSn, at 1.7 and 2.6 times the measured."}, "notes": ["BoltzTraP2 interpolated the bands from 1020 irreducible k-points. The sums over the Fermi surface are at 300 K, without spin–orbit coupling. The plasma frequency is Drude's, unscreened. All electrons are taken to have one mean free path λ, which isn't calculated. Correlations that make electrons heavier are left out."], "structure": {"cell": {"a": 10.885, "b": 4.817, "c": 7.773, "beta": 133.24}, "sites": [["Sr", "4i", 0.2421, 0, 0.195], ["Ag", "4i", 0.4326, 0, 0.7536], ["Ga", "4i", 0.0501, 0, 0.3934]], "relaxed_in": "r²SCAN", "starting_structure": "a calculated one from the Alexandria database"}, "values": {"plasma_frequency_eV": 3.45, "rms_fermi_velocity_1e5_m_per_s": 5.41, "resistivity_times_mean_free_path_1e-16_ohm_m2": 26.5, "lowest_plasma_frequency_eV": 2.41, "highest_plasma_frequency_eV": 3.97, "resistivity_times_mean_free_path_along_best_axis_1e-16_ohm_m2": 19.9, "resistivity_times_mean_free_path_along_worst_axis_1e-16_ohm_m2": 44.2}, "ground_state": {"method": "r²SCAN", "program": "dft", "energy_above_hull_meV_per_atom": 43, "magnetic_order": "none"}, "notes_on_the_results": {"notes": ["The plasma frequency is 3.97 eV at 16° from c, 3.75 along b and 2.41 at 16° from the normal to the bc plane, with a root mean square of 3.45. On their own k-mesh, these sums have 0.38 states per eV and atom at the Fermi level.", "The resistivity times λ is 19.9 × 10⁻¹⁶ Ω m² at 14° from c, 24.6 along b and 44.2 at 14° from the normal to the bc plane, with a harmonic mean of 26.5."]}, "run_times": {"this_property": ["r²SCAN single point with band energies (6 atoms, 320 k-points, bands at 143 k-points): 18 s on 4 vCPUs (AMD EPYC).", "r²SCAN single point with band energies, 4 runs (6 atoms, 320 k-points): from 6 s (bands at 375 k-points) to 15 s (bands at 1,020 k-points) on 16 vCPUs, summing to 43 s.", "BoltzTraP2, band interpolation and Boltzmann transport, 3 runs (6 atoms, 4 bands): from 6 s (143 irreducible k-points) to 10 s (1,020 irreducible k-points) on 4 vCPUs (Intel Xeon), summing to 23 s.", "Together these used 14 vCPU-minutes."]}}